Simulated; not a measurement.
{"formula": "Rb3Ho2ErO6", "space_group": "C2/m", "property": "band gap", "method": {"name": "HSE06, without phonons or spin–orbit coupling", "program": "our DFT code", "known_error": "In our tests on crystals other than halides to which it gave 4 to 6 eV, HSE06 missed 14 measured band gaps by 0.4 eV on average, nearly always too narrow, and 28 edges of absorption by as much, either way."}, "notes": ["HSE06's band edges were sought on its k-mesh, at points where the ground state's bands lie at or near their edges, and where its own levels pointed to a narrower gap. So a place that symmetry doesn't fix is usually taken from those bands, and is only rough.", "Real 4f levels can lie within the gap, and absorb light below it.", "Coordinates of k are in the reciprocal axes of the conventional cell.", "The remaining notes are on the crystal's structure and ground state.", "Ho and Er are calculated as trivalent, with their 4f electrons held in the core, so those moments and levels are left out. Their PAW files are pslibrary's, regenerated with an added f projector that was set by agreement with VASP."], "values": {"band_gap_eV": 5.11, "gap_type": "indirect", "valence_top_at": "Γ", "conduction_bottom_at": "zone-boundary point k = (0, 1, 0)", "least_direct_gap_eV": 5.21, "least_direct_gap_at": "near k = (0.5, 0.41, −0.5)"}, "structure": {"cell": {"a": 5.974, "b": 10.347, "c": 6.796, "beta": 107.04}, "sites": [["Rb", "2a", 0, 0, 0], ["Rb", "4g", 0, 0.3334, 0], ["Ho", "4h", 0, 0.1667, 0.5], ["Er", "2d", 0, 0.5, 0.5], ["O", "4i", 0.2262, 0, 0.6747], ["O", "8j", 0.2242, 0.334, 0.6746]], "relaxed_in": "r²SCAN", "starting_structure": "a calculated one from the Alexandria database"}, "ground_state": {"method": "r²SCAN", "program": "our DFT code", "energy_above_hull_meV_per_atom": 2, "band_gap_eV": 4.12, "magnetic_order_without_4f_moments": "none"}, "run_times": {"this_property": ["Our DFT code, HSE06 single point with band energies (12 atoms, 30 k-points, bands at 8 k-points): 2.0 min on 16 vCPUs (Intel Xeon)."]}}